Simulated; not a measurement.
{"material": "amorphous Hf₇₆Zr₁₇Y₇ oxynitride with 47% N", "family": "amorphous high-κ oxides", "design": {"base": "Hf", "second": "Zr", "second_percent": 17, "third": "Y", "third_percent": 7, "fourth": null, "fourth_percent": 0, "nitrogen": 47}, "nominal_atomic_percent": {"Hf": 29.33, "N": 28.86, "O": 32.55, "Y": 2.7, "Zr": 6.56}, "method": "One cell of this glass, which learned potentials quenched from the melt and DFT then relaxed. One cell's values scatter about the glass's. Springs kept the hot anions from pairing. So fast a quench leaves more disorder than a real glass has, and the composition may really crystallise or unmix. VASP then calculated the cells in r²SCAN+rVV10 at one k-point, without spin. A learned potential proposes how the ions follow a strain or a field, and directions in which it slides are pinned. That can leave one cell's modulus a fifth too high. The moduli are Voigt's averages, an upper bound. Neighbours are counted within 1.32 times the cation's usual distance to its three nearest anions, and their means are over the cations. The mean bond length averages each kind of bond's median. The formation energy is from the elements' crystals and molecules, with no correction. The electrons' responses are plain r²SCAN's. The spectrum is of independent electrons on a finer mesh, with the empty bands raised by HSE06's shift. Tauc's line is fitted where α is 30,000 to 200,000 per cm, and no gap is given where it ends well below the cells' lowest transitions. The index is at 633 nm, from ε∞ in a finite field, with that spectrum's dispersion.", "check_against_measurements": {"summary": "Against measurements on dense films and bulk glasses of oxides and oxynitrides, this method's mean error, and its root-mean-square error in a change, were: density 1% low and 5% (45 cases); Young's modulus 18% low and 21% (29 cases); index 1% high and 3% (34 cases); dielectric constant κ 3% low and 37% (76 cases); Tauc gap 13% low and 23% (31 cases, and 1 with no value). Over amorphous materials of all sorts, they were 1% high and 2% for 50 bond lengths, and 1% high and 13% for 53 coordination numbers. No formation energy or thermal conductivity was compared.", "properties": {"density": {"bar": "met", "least_change_taken_as_resolved": "12%"}, "Young's modulus": {"bar": "missed, with an error in a change of 21% (23% among films), against a bar of 11% and 64% for predicting no change", "least_change_taken_as_resolved": "26%"}, "refractive index": {"bar": "missed, with an error in a change of 4.1% among films, against a bar of 3.5% and 19% for predicting no change", "least_change_taken_as_resolved": "7%"}, "dielectric constant κ": {"bar": "missed, with an error in a change of 37% (45% among films), against a bar of 15% and 90% for predicting no change", "least_change_taken_as_resolved": "57%"}, "Tauc gap": {"bar": "missed, with an error in a change of 23%, against a bar of 9% and 39% for predicting no change", "least_change_taken_as_resolved": "26%"}, "mean bond length": {"bar": "missed, with an error in a change of 2.7% among films, against a bar of 2% and 22% for predicting no change", "least_change_taken_as_resolved": "4%"}, "mean coordination number": {"bar": "missed, with an error in a change of 13% (15% among films), against a bar of 10% and 69% for predicting no change", "least_change_taken_as_resolved": "17%"}}}, "atoms_in_the_cell": {"Hf": 29, "N": 29, "O": 33, "Y": 3, "Zr": 7}, "density_g_per_cm3": 8.942, "youngs_modulus_gpa": 126.804, "mean_coordination": 5.872, "mean_bond_length_angstrom": 2.157, "formation_energy_ev_per_atom": -2.727, "static_dielectric_constant": 28.95, "refractive_index": 2.498, "tauc_gap_ev": 3.095, "bulk_modulus_gpa": 151.572, "shear_modulus_gpa": 46.6, "electronic_dielectric_constant": 5.827, "hse06_gap_between_levels_at_gamma_ev": 2.985, "failures": [], "structure_from_the_learned_potential": {"cubic_cell_side_angstrom": 10.919, "positions_angstrom": {"Hf": [[6.887, 5.52, 6.611], [7.341, 3.633, 4.041], [8.554, 1.508, 6.31], [3.209, 7.267, 1.321], [5.809, 2.686, 7.108], [9.013, 0.169, 0.921], [1.092, 10.223, 0.681], [2.412, 5.407, 6.931], [2.68, 5.084, 3.665], [6.881, 10.641, 4.316], [4.519, 2.14, 4.371], [2.953, 2.048, 0.825], [9.457, 7.361, 0.265], [1.602, 9.726, 6.5], [9.739, 9.795, 8.93], [6.353, 0.997, 9.648], [5.162, 4.672, 1.597], [2.862, 1.835, 8.563], [4.534, 10.446, 6.572], [5.944, 9.126, 1.52], [5.999, 1.292, 1.815], [4.245, 4.464, 9.412], [7.746, 6.767, 3.118], [10.154, 5.493, 8.792], [1.778, 7.703, 9.035], [6.902, 9.051, 7.413], [10.707, 10.288, 3.87], [2.991, 10.156, 3.481], [8.12, 4.057, 0.548]], "N": [[5.944, 9.147, 5.683], [4.437, 2.81, 2.051], [1.634, 6.182, 2.15], [3.299, 9.173, 5.287], [9.199, 2.269, 0.628], [4.107, 8.641, 2.575], [0.516, 6.015, 7.225], [10.593, 0.548, 2.164], [2.556, 3.276, 10.121], [6.637, 0.776, 6.158], [3.058, 9.299, 8.019], [4.83, 0.205, 3.601], [7.231, 4.848, 2.266], [3.051, 6.086, 8.685], [4.39, 6.023, 2.834], [0.256, 6.587, 10.229], [7.891, 3.641, 6.032], [5.273, 10.885, 0.355], [7.43, 10.584, 2.074], [5.482, 4.634, 7.754], [0.231, 8.489, 5.039], [3.991, 1.552, 6.332], [4.835, 2.273, 8.951], [0.326, 8.755, 7.952], [5.636, 10.251, 8.499], [2.288, 8.658, 10.819], [1.359, 0.163, 4.717], [8.861, 5.853, 7.186], [6.866, 1.831, 3.614]], "O": [[10.856, 3.861, 9.575], [1.458, 3.179, 1.672], [5.938, 4.893, 10.627], [9.48, 3.394, 3.863], [9.561, 7.462, 2.296], [8.816, 9.087, 7.056], [10.429, 2.816, 6.542], [2.361, 3.489, 7.365], [3.334, 6.192, 5.259], [2.383, 0.393, 1.827], [7.347, 7.526, 1.056], [7.596, 2.175, 8.323], [8.491, 8.182, 9.527], [1.567, 0.674, 7.449], [9.306, 6.368, 4.513], [10.899, 0.309, 10.11], [3.511, 5.403, 0.368], [6.398, 7.204, 7.761], [2.731, 3.16, 4.259], [2.706, 0.518, 10.212], [8.22, 0.076, 9.929], [4.966, 8.081, 10.857], [9.614, 0.481, 7.673], [8.979, 0.124, 4.778], [6.708, 2.442, 0.311], [8.512, 5.611, 10.2], [10.094, 9.27, 0.295], [10.11, 4.625, 1.243], [6.651, 8.452, 3.386], [1.049, 9.073, 2.555], [0.808, 5.239, 4.584], [6.542, 6.288, 4.778], [5.507, 3.712, 5.092]], "Y": [[6.595, 6.867, 9.89], [9.798, 1.993, 9.244], [1.495, 2.105, 5.788]], "Zr": [[3.985, 9.753, 9.852], [10.436, 2.693, 2.194], [0.228, 7.053, 3.484], [1.219, 4.787, 0.247], [9.887, 4.589, 5.72], [4.747, 7.723, 4.453], [10.095, 7.62, 6.543]]}}, "structure_relaxed_by_dft": {"cubic_cell_side_angstrom": 10.922, "positions_angstrom": {"Hf": [[6.874, 5.547, 6.615], [7.325, 3.629, 4.052], [8.566, 1.489, 6.284], [3.203, 7.284, 1.31], [5.846, 2.692, 7.121], [9.014, 0.174, 0.905], [1.12, 10.253, 0.654], [2.404, 5.405, 6.91], [2.689, 5.056, 3.646], [6.886, 10.606, 4.316], [4.493, 2.133, 4.411], [2.952, 2.061, 0.85], [9.451, 7.4, 0.271], [1.568, 9.772, 6.509], [9.759, 9.8, 8.92], [6.384, 1.02, 9.653], [5.168, 4.689, 1.578], [2.864, 1.815, 8.567], [4.5, 10.413, 6.573], [5.961, 9.107, 1.525], [5.989, 1.29, 1.843], [4.231, 4.468, 9.399], [7.746, 6.768, 3.113], [10.156, 5.503, 8.817], [1.791, 7.711, 9.036], [6.911, 9.096, 7.427], [10.699, 10.282, 3.838], [2.974, 10.138, 3.472], [8.121, 4.051, 0.537]], "N": [[5.941, 9.118, 5.691], [4.437, 2.843, 2.068], [1.635, 6.172, 2.144], [3.271, 9.164, 5.29], [9.219, 2.266, 0.614], [4.119, 8.638, 2.582], [0.495, 5.992, 7.201], [10.621, 0.551, 2.128], [2.568, 3.273, 10.132], [6.672, 0.734, 6.202], [3.067, 9.39, 8.01], [4.821, 0.215, 3.604], [7.239, 4.842, 2.26], [3.072, 6.121, 8.644], [4.388, 6.026, 2.819], [0.266, 6.596, 10.232], [7.867, 3.638, 6.06], [5.293, 10.883, 0.369], [7.444, 10.591, 2.08], [5.495, 4.637, 7.758], [0.206, 8.484, 5.005], [3.967, 1.536, 6.357], [4.849, 2.273, 8.943], [0.335, 8.732, 7.932], [5.627, 10.268, 8.52], [2.302, 8.662, 10.806], [1.325, 0.17, 4.727], [8.848, 5.876, 7.189], [6.874, 1.815, 3.642]], "O": [[10.872, 3.88, 9.604], [1.458, 3.189, 1.68], [5.951, 4.889, 10.61], [9.472, 3.337, 3.919], [9.556, 7.492, 2.298], [8.829, 9.089, 7.064], [10.414, 2.843, 6.657], [2.368, 3.498, 7.394], [3.331, 6.185, 5.241], [2.406, 0.401, 1.84], [7.345, 7.514, 1.053], [7.624, 2.188, 8.349], [8.486, 8.194, 9.53], [1.512, 0.714, 7.459], [9.304, 6.322, 4.485], [0.006, 0.315, 10.079], [3.504, 5.43, 0.341], [6.399, 7.24, 7.756], [2.719, 3.138, 4.285], [2.704, 0.523, 10.238], [8.232, 0.058, 9.913], [4.979, 8.079, 10.871], [9.626, 0.461, 7.651], [8.98, 0.1, 4.76], [6.715, 2.428, 0.332], [8.528, 5.627, 10.206], [10.12, 9.29, 0.267], [10.094, 4.62, 1.271], [6.672, 8.472, 3.391], [1.089, 9.096, 2.532], [0.816, 5.2, 4.574], [6.556, 6.28, 4.759], [5.494, 3.705, 5.093]], "Y": [[6.593, 6.859, 9.868], [9.848, 1.995, 9.197], [1.457, 2.129, 5.806]], "Zr": [[4.02, 9.765, 9.878], [10.438, 2.697, 2.212], [0.212, 7.021, 3.482], [1.226, 4.795, 0.264], [9.872, 4.58, 5.756], [4.733, 7.714, 4.462], [10.089, 7.619, 6.534]]}}, "run_times": ["melt and quench on the learned potential PET-MAD-S 1.6, 6 runs (96 to 101 atoms): 3,582 to 5,004 s each on 4 vCPUs (AMD EPYC, Intel Xeon).", "r²SCAN+rVV10 relaxation in VASP, 6 runs (96 to 101 atoms): 315 to 634 s each on 16 vCPUs (AMD EPYC, Intel Xeon).", "r²SCAN response to a field in VASP, 4 runs (96 to 101 atoms): 1,114 to 1,553 s each on 16 vCPUs (AMD EPYC, Intel Xeon).", "r²SCAN+rVV10 force constants in VASP, 4 runs (96 to 101 atoms): 500 to 1,083 s each on 16 vCPUs (AMD EPYC, Intel Xeon).", "r²SCAN+rVV10 elastic constants in VASP, 6 runs (96 to 101 atoms): 912 to 1,495 s each on 16 vCPUs (AMD EPYC, Intel Xeon).", "HSE06 levels in VASP, 4 runs (96 to 101 atoms): 205 to 268 s each on 16 vCPUs (AMD EPYC, Intel Xeon).", "r²SCAN optical spectrum in VASP, 4 runs (96 to 101 atoms): 515 to 850 s each on 16 vCPUs (AMD EPYC, Intel Xeon)."]}